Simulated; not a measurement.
{"material": "amorphous Ti₀.₉Y₀.₁O₁.₉₅ on SiGe₃", "family": "amorphous insulators on silicon, germanium and other cubic channels", "design": {"channel": "SiGe3", "host": "Ti", "guest": "Y", "share": 0.1, "nitrogen": 0}, "what": "one periodic stack of amorphous Ti₀.₉Y₀.₁O₁.₉₅ and SiGe₃(001), with two interfaces", "formula": "Ti37Y4Ge64O96Si24", "method": "A stack is periodic, with two abrupt interfaces on SiGe₃(001), and has no native oxide, interlayer, hydrogen or fixed charge. The insulator has just enough extra anions to take the electrons of the faces' cut bonds. The channel is an unstrained, ordered cell of eight atoms, and not a random alloy. The insulator was melted and quenched between the faces by the learned potential PET-MAD, with every mass set to 25 u, under restraints that keep the channel whole, its back bonds free of anions, the anions apart and the film unpolarised. Then r²SCAN relaxed it for up to about eight steps at one k-point, with the channel's inner planes held, and lined up the two sides by the potentials at their atoms. The insulator's edges are medians over 6 cells of the glass alone, which PET-MAD quenched and r²SCAN relaxed. They are from PBE0 with 1/ε∞ of exact exchange, in one snapshot of PET-MAD's zero-point and 300 K vibrations. The channel's edges are HSE06's at r²SCAN's lattice, with the valence edge raised as spin–orbit coupling raises r²SCAN's. The code is our DFT code, but for the channel's lattice and spin–orbit shift and the glass's ε∞, which are VASP's.", "check_against_measurements": {"summary": "This method failed its check, against internal photoemission from one group on 12 channels and photoemission from seven groups on silicon. Between channels, a change in the insulator's conduction edge over the channel's valence edge was 0.68 eV off (root mean square), where 0.5 was allowed and predicting no change gives 0.70. A change of insulator was 0.69 eV off for electrons, against 0.64, and 0.87 for holes, against 0.92. Without silica, both were about twice as far off as predicting no change. Against internal photoemission, the conduction edges of insulators other than silica lay 0.5 eV too low on silicon, on average, and 0.5 eV too high on germanium. Barriers for holes were 0.7 eV too high on average, and Al₂O₃'s and HfO₂'s on silicon 0.9 to 2.3 eV too high. Nine of the alloy channels weren't compared, SiGe among them. The channel's gap, which the barrier for electrons subtracts, is unchecked, as are the density, the permittivity and the bonds.", "properties": {}}, "caveats": ["The potential feels no long-range field, and it sets where the ions near the interface end up, and so the interface's dipole. Melting eight pairs again in r²SCAN moved their mean barriers by up to 0.7 eV, and the standard errors leave that out.", "A stack has a gap if r²SCAN gives it over 0.3 eV at its one k-point. The others are averaged in, and the mean is unsound if they are the majority.", "By our own rule, a cell is partly crystallised if its cations' strongest Bragg peak is over half a perfect crystal's. Glassy ones have 0.15 to 0.4 of it, and some lie between.", "The hybrid's gaps of these glasses can miss those of real films by about 2 eV either way. Silica's is 9.9 eV against a measured 8.9 (Afanas'ev and Stesmans, 2000)."], "this_stack": {"electron_barrier_ev": 0.54, "hole_barrier_ev": 3.303, "r2scan_gap_at_one_k_point_ev": 0.547}, "mean_of_all_stacks": {"electron_barrier_ev": 0.884, "hole_barrier_ev": 2.958, "percent_with_a_gap": 100.0}, "partly_crystallised": false, "strongest_bragg_peak_of_the_cations": 0.214, "mean_atom_of_the_channel_faces": {"bonds_to_insulator_anions": 2.062, "bonds_to_insulator_cations": 0.0, "bonds_along_the_face": 0.0, "share_with_under_four_bonds": 0.062}, "largest_force_left_ev_angstrom": 0.057, "quench_ps": 13.8, "structure_from_learned_potential": {"lattice_angstrom": [[11.229, 0.0, 0.0], [0.0, 11.229, 0.0], [0.0, 0.0, 31.205]], "sites_fractional": [["Ge", 0.023, 0.0373, 0.4509], ["Ge", 0.2395, 0.2483, 0.449], ["Ge", 0.9853, 0.4579, 0.4651], ["Ge", 0.2496, 0.7677, 0.4502], ["Ge", 0.4806, 0.9672, 0.4505], ["Ge", 0.7313, 0.3185, 0.4704], ["Ge", 0.5164, 0.5304, 0.4447], ["Ge", 0.7342, 0.73, 0.4438], ["Ge", 0.3763, 0.1214, 0.4072], ["Ge", 0.3641, 0.6328, 0.4031], ["Ge", 0.8586, 0.1407, 0.4104], ["Ge", 0.8869, 0.6108, 0.4075], ["Si", 0.1227, 0.3837, 0.4044], ["Si", 0.1255, 0.8908, 0.4038], ["Si", 0.6295, 0.3823, 0.4052], ["Si", 0.627, 0.8765, 0.4019], ["Si", 0.2524, 0.0032, 0.3598], ["Si", 0.2476, 0.4992, 0.3603], ["Si", 0.7541, 0.0033, 0.3613], ["Si", 0.755, 0.4999, 0.3607], ["Ge", 0.9981, 0.2499, 0.3621], ["Ge", 0.0021, 0.753, 0.3626], ["Ge", 0.5034, 0.2506, 0.3629], ["Ge", 0.5004, 0.7522, 0.3593], ["Ge", 0.1264, 0.1236, 0.3149], ["Ge", 0.3736, 0.3764, 0.3149], ["Ge", 0.1264, 0.6236, 0.3149], ["Ge", 0.3736, 0.8764, 0.3149], ["Ge", 0.6264, 0.1236, 0.3149], ["Ge", 0.8736, 0.3764, 0.3149], ["Ge", 0.6264, 0.6236, 0.3149], ["Ge", 0.8736, 0.8764, 0.3149], ["Ge", 0.0014, 0.9986, 0.2689], ["Ge", 0.2486, 0.2514, 0.2689], ["Ge", 0.0014, 0.4986, 0.2689], ["Ge", 0.2486, 0.7514, 0.2689], ["Ge", 0.5014, 0.9986, 0.2689], ["Ge", 0.7486, 0.2514, 0.2689], ["Ge", 0.5014, 0.4986, 0.2689], ["Ge", 0.7486, 0.7514, 0.2689], ["Ge", 0.3736, 0.1236, 0.2239], ["Ge", 0.3736, 0.6236, 0.2239], ["Ge", 0.8736, 0.1236, 0.2239], ["Ge", 0.8736, 0.6236, 0.2239], ["Si", 0.1264, 0.3764, 0.2239], ["Si", 0.1264, 0.8764, 0.2239], ["Si", 0.6264, 0.3764, 0.2239], ["Si", 0.6264, 0.8764, 0.2239], ["Si", 0.2486, 0.9986, 0.1799], ["Si", 0.2486, 0.4986, 0.1799], ["Si", 0.7486, 0.9986, 0.1799], ["Si", 0.7486, 0.4986, 0.1799], ["Ge", 0.0014, 0.2514, 0.1799], ["Ge", 0.0014, 0.7514, 0.1799], ["Ge", 0.5014, 0.2514, 0.1799], ["Ge", 0.5014, 0.7514, 0.1799], ["Ge", 0.1264, 0.1236, 0.1349], ["Ge", 0.3736, 0.3764, 0.1349], ["Ge", 0.1264, 0.6236, 0.1349], ["Ge", 0.3736, 0.8764, 0.1349], ["Ge", 0.6264, 0.1236, 0.1349], ["Ge", 0.8736, 0.3764, 0.1349], ["Ge", 0.6264, 0.6236, 0.1349], ["Ge", 0.8736, 0.8764, 0.1349], ["Ge", 0.0005, 0.9976, 0.086], ["Ge", 0.2476, 0.2524, 0.0867], ["Ge", 0.0035, 0.4966, 0.0879], ["Ge", 0.2499, 0.7484, 0.0884], ["Ge", 0.4983, 0.0026, 0.0916], ["Ge", 0.7503, 0.2452, 0.0873], ["Ge", 0.5033, 0.4955, 0.0867], ["Ge", 0.7497, 0.7496, 0.0878], ["Ge", 0.3663, 0.1121, 0.0449], ["Ge", 0.3703, 0.6167, 0.0425], ["Ge", 0.8661, 0.112, 0.0388], ["Ge", 0.8652, 0.61, 0.0432], ["Si", 0.132, 0.381, 0.0398], ["Si", 0.1276, 0.871, 0.0423], ["Si", 0.6256, 0.3667, 0.0418], ["Si", 0.6252, 0.8861, 0.0485], ["Si", 0.2726, 0.9679, 0.9984], ["Si", 0.2335, 0.525, 0.9922], ["Si", 0.7126, 0.0087, 0.9945], ["Si", 0.7681, 0.462, 0.9972], ["Ge", 0.9839, 0.2638, 0.0003], ["Ge", 0.0128, 0.7217, 0.0021], ["Ge", 0.5076, 0.2184, 0.0], ["Ge", 0.4852, 0.7741, 0.0076], ["Ti", 0.8727, 0.8823, 0.5292], ["O", 0.5093, 0.5974, 0.9046], ["Ti", 0.9793, 0.374, 0.6153], ["O", 0.9112, 0.5724, 0.8198], ["O", 0.1231, 0.727, 0.81], ["O", 0.8869, 0.3315, 0.462], ["O", 0.7063, 0.4233, 0.5133], ["O", 0.6222, 0.6343, 0.4657], ["O", 0.5829, 0.9454, 0.7478], ["Ti", 0.2343, 0.0801, 0.7727], ["O", 0.2362, 0.1525, 0.7171], ["O", 0.9756, 0.8032, 0.8633], ["O", 0.7188, 0.8032, 0.8102], ["O", 0.6675, 0.2184, 0.7612], ["O", 0.5714, 0.0689, 0.5944], ["O", 0.3534, 0.9176, 0.58], ["O", 0.717, 0.0965, 0.6867], ["O", 0.4411, 0.7061, 0.7068], ["O", 0.7833, 0.3912, 0.8842], ["O", 0.1275, 0.6202, 0.9852], ["O", 0.3692, 0.8645, 0.466], ["Ti", 0.2355, 0.0298, 0.5906], ["Ti", 0.2315, 0.4227, 0.6395], ["Ti", 0.8803, 0.5656, 0.719], ["O", 0.8267, 0.3405, 0.8068], ["Ti", 0.6344, 0.0828, 0.5372], ["O", 0.0356, 0.3023, 0.867], ["Ti", 0.1039, 0.8956, 0.8429], ["O", 0.2539, 0.6119, 0.7656], ["O", 0.5492, 0.3709, 0.893], ["O", 0.4779, 0.1652, 0.6927], ["O", 0.0729, 0.0136, 0.8826], ["O", 0.0429, 0.2083, 0.9521], ["O", 0.1207, 0.3049, 0.6454], ["O", 0.6543, 0.5281, 0.835], ["O", 0.9769, 0.538, 0.8982], ["O", 0.4869, 0.2858, 0.5666], ["O", 0.2082, 0.9853, 0.652], ["O", 0.076, 0.7848, 0.649], ["O", 0.8933, 0.7918, 0.5755], ["O", 0.7573, 0.6838, 0.8891], ["O", 0.9906, 0.9583, 0.498], ["O", 0.7414, 0.9293, 0.9526], ["O", 0.0747, 0.5119, 0.6214], ["O", 0.5118, 0.3608, 0.803], ["Ti", 0.5838, 0.6183, 0.7078], ["Ti", 0.3144, 0.5484, 0.7178], ["O", 0.6954, 0.1944, 0.5014], ["O", 0.6936, 0.6369, 0.568], ["Ti", 0.0713, 0.5909, 0.7857], ["O", 0.4695, 0.4979, 0.7315], ["O", 0.9157, 0.5509, 0.5073], ["Ti", 0.0428, 0.9494, 0.643], ["O", 0.3182, 0.3891, 0.8676], ["O", 0.2991, 0.299, 0.4995], ["Ti", 0.4824, 0.9399, 0.6133], ["Ti", 0.5992, 0.1098, 0.7245], ["O", 0.3072, 0.9476, 0.7319], ["Ti", 0.6631, 0.8078, 0.921], ["O", 0.7594, 0.9895, 0.5459], ["O", 0.8803, 0.333, 0.6616], ["Ti", 0.9258, 0.6917, 0.8994], ["O", 0.2485, 0.3953, 0.5741], ["Ti", 0.5174, 0.5117, 0.7939], ["O", 0.6989, 0.5129, 0.9563], ["O", 0.4262, 0.2431, 0.9519], ["O", 0.6333, 0.3076, 0.64], ["O", 0.9499, 0.4257, 0.7407], ["Ti", 0.8119, 0.3163, 0.7514], ["Ti", 0.7291, 0.8309, 0.7521], ["O", 0.5652, 0.8765, 0.8869], ["Ti", 0.1762, 0.3182, 0.8396], ["O", 0.4149, 0.809, 0.7912], ["O", 0.2302, 0.4137, 0.7064], ["Ti", 0.7575, 0.6467, 0.813], ["O", 0.2482, 0.5933, 0.6624], ["O", 0.2204, 0.0307, 0.9561], ["Ti", 0.7392, 0.4163, 0.6497], ["Ti", 0.4005, 0.4004, 0.5397], ["O", 0.3719, 0.0841, 0.7974], ["Ti", 0.5563, 0.6322, 0.5969], ["O", 0.2587, 0.6534, 0.8767], ["O", 0.409, 0.5841, 0.8275], ["O", 0.8922, 0.6173, 0.6636], ["O", 0.4638, 0.4607, 0.4914], ["O", 0.0071, 0.2873, 0.5697], ["O", 0.1263, 0.1496, 0.4701], ["Ti", 0.4811, 0.2438, 0.6248], ["Y", 0.6523, 0.284, 0.8383], ["O", 0.2552, 0.1875, 0.8821], ["Ti", 0.6411, 0.5062, 0.9007], ["O", 0.3623, 0.1171, 0.6247], ["O", 0.8381, 0.9423, 0.746], ["Ti", 0.0791, 0.6373, 0.6632], ["O", 0.4549, 0.9354, 0.6722], ["O", 0.5691, 0.797, 0.6099], ["O", 0.5337, 0.0071, 0.5019], ["O", 0.0709, 0.9859, 0.5894], ["O", 0.3758, 0.874, 0.9845], ["O", 0.8737, 0.3711, 0.9838], ["Ti", 0.358, 0.5397, 0.8921], ["Ti", 0.4165, 0.2574, 0.8944], ["Y", 0.4403, 0.9624, 0.8443], ["O", 0.2162, 0.1471, 0.5545], ["O", 0.1226, 0.4642, 0.8147], ["O", 0.6221, 0.1167, 0.9824], ["O", 0.7374, 0.464, 0.712], ["O", 0.0157, 0.0849, 0.68], ["O", 0.0505, 0.6184, 0.7231], ["Ti", 0.923, 0.4259, 0.8598], ["O", 0.621, 0.5654, 0.648], ["Ti", 0.3305, 0.0593, 0.6824], ["O", 0.5102, 0.1505, 0.867], ["Y", 0.0787, 0.27, 0.7146], ["O", 0.8379, 0.6847, 0.7565], ["Ti", 0.2934, 0.7102, 0.8208], ["Y", 0.7837, 0.7684, 0.6305], ["Ti", 0.7935, 0.5235, 0.5425], ["O", 0.3856, 0.3616, 0.6417], ["O", 0.827, 0.4515, 0.5964], ["O", 0.3015, 0.4967, 0.9482], ["O", 0.6268, 0.6284, 0.7659], ["Ti", 0.1379, 0.1207, 0.917], ["O", 0.0946, 0.4026, 0.5007], ["O", 0.8754, 0.9228, 0.6586], ["O", 0.2677, 0.8672, 0.8505], ["Ti", 0.1539, 0.2965, 0.5397], ["O", 0.5832, 0.7442, 0.9651], ["O", 0.6813, 0.7549, 0.6988], ["O", 0.1146, 0.9819, 0.7943], ["Ti", 0.4387, 0.8563, 0.7343], ["O", 0.903, 0.1899, 0.7386], ["O", 0.1657, 0.2311, 0.7907], ["O", 0.4471, 0.5422, 0.5722], ["O", 0.9489, 0.7562, 0.952], ["Ti", 0.8673, 0.047, 0.7016], ["O", 0.7934, 0.7946, 0.49]]}, "structure_after_r2scan": {"lattice_angstrom": [[11.229, 0.0, 0.0], [0.0, 11.229, 0.0], [0.0, 0.0, 31.205]], "sites_fractional": [["Ge", 0.0313, 0.0282, 0.4506], ["Ge", 0.2296, 0.2524, 0.4476], ["Ge", 0.9662, 0.4746, 0.4579], ["Ge", 0.2506, 0.763, 0.4645], ["Ge", 0.4776, 0.9686, 0.4509], ["Ge", 0.7263, 0.3156, 0.4706], ["Ge", 0.5187, 0.5384, 0.4421], ["Ge", 0.7319, 0.737, 0.4438], ["Ge", 0.3732, 0.1247, 0.4091], ["Ge", 0.3565, 0.6453, 0.4041], ["Ge", 0.876, 0.1246, 0.4057], ["Ge", 0.88, 0.6218, 0.4054], ["Si", 0.1184, 0.388, 0.403], ["Si", 0.1389, 0.8773, 0.4056], ["Si", 0.6257, 0.3797, 0.4045], ["Si", 0.6201, 0.8776, 0.4025], ["Si", 0.2511, 0.0023, 0.3609], ["Si", 0.2505, 0.5007, 0.3602], ["Si", 0.7502, 0.0006, 0.361], ["Si", 0.7534, 0.499, 0.3607], ["Ge", 0.0013, 0.2521, 0.3608], ["Ge", 0.0059, 0.7561, 0.3618], ["Ge", 0.4999, 0.2492, 0.3622], ["Ge", 0.4981, 0.7511, 0.3589], ["Ge", 0.1264, 0.1236, 0.3149], ["Ge", 0.3736, 0.3764, 0.3149], ["Ge", 0.1264, 0.6236, 0.3149], ["Ge", 0.3736, 0.8764, 0.3149], ["Ge", 0.6264, 0.1236, 0.3149], ["Ge", 0.8736, 0.3764, 0.3149], ["Ge", 0.6264, 0.6236, 0.3149], ["Ge", 0.8736, 0.8764, 0.3149], ["Ge", 0.0014, 0.9986, 0.2689], ["Ge", 0.2486, 0.2514, 0.2689], ["Ge", 0.0014, 0.4986, 0.2689], ["Ge", 0.2486, 0.7514, 0.2689], ["Ge", 0.5014, 0.9986, 0.2689], ["Ge", 0.7486, 0.2514, 0.2689], ["Ge", 0.5014, 0.4986, 0.2689], ["Ge", 0.7486, 0.7514, 0.2689], ["Ge", 0.3736, 0.1236, 0.2239], ["Ge", 0.3736, 0.6236, 0.2239], ["Ge", 0.8736, 0.1236, 0.2239], ["Ge", 0.8736, 0.6236, 0.2239], ["Si", 0.1264, 0.3764, 0.2239], ["Si", 0.1264, 0.8764, 0.2239], ["Si", 0.6264, 0.3764, 0.2239], ["Si", 0.6264, 0.8764, 0.2239], ["Si", 0.2486, 0.9986, 0.1799], ["Si", 0.2486, 0.4986, 0.1799], ["Si", 0.7486, 0.9986, 0.1799], ["Si", 0.7486, 0.4986, 0.1799], ["Ge", 0.0014, 0.2514, 0.1799], ["Ge", 0.0014, 0.7514, 0.1799], ["Ge", 0.5014, 0.2514, 0.1799], ["Ge", 0.5014, 0.7514, 0.1799], ["Ge", 0.1264, 0.1236, 0.1349], ["Ge", 0.3736, 0.3764, 0.1349], ["Ge", 0.1264, 0.6236, 0.1349], ["Ge", 0.3736, 0.8764, 0.1349], ["Ge", 0.6264, 0.1236, 0.1349], ["Ge", 0.8736, 0.3764, 0.1349], ["Ge", 0.6264, 0.6236, 0.1349], ["Ge", 0.8736, 0.8764, 0.1349], ["Ge", 0.9983, 0.9997, 0.087], ["Ge", 0.2452, 0.2553, 0.0874], ["Ge", 0.0019, 0.499, 0.0878], ["Ge", 0.2492, 0.7495, 0.0891], ["Ge", 0.4974, 0.0039, 0.092], ["Ge", 0.7493, 0.2457, 0.0878], ["Ge", 0.5014, 0.4975, 0.0877], ["Ge", 0.7495, 0.7506, 0.0885], ["Ge", 0.3656, 0.1172, 0.0456], ["Ge", 0.3713, 0.6203, 0.0426], ["Ge", 0.8655, 0.1148, 0.0387], ["Ge", 0.8647, 0.6149, 0.0422], ["Si", 0.1317, 0.3854, 0.0394], ["Si", 0.126, 0.8742, 0.044], ["Si", 0.6248, 0.3704, 0.0431], ["Si", 0.6259, 0.8875, 0.049], ["Si", 0.2696, 0.972, 0.0012], ["Si", 0.2337, 0.5319, 0.9929], ["Si", 0.7101, 0.0126, 0.9958], ["Si", 0.7639, 0.4664, 0.9982], ["Ge", 0.9796, 0.2715, 0.0022], ["Ge", 0.0157, 0.7271, 0.0033], ["Ge", 0.5093, 0.2235, 0.0025], ["Ge", 0.483, 0.7803, 0.0093], ["Ti", 0.8745, 0.8815, 0.5303], ["O", 0.506, 0.6168, 0.9011], ["Ti", 0.9442, 0.428, 0.6063], ["O", 0.8976, 0.5784, 0.8131], ["O", 0.1112, 0.7369, 0.8102], ["O", 0.877, 0.3415, 0.4576], ["O", 0.6825, 0.4165, 0.5121], ["O", 0.6367, 0.6246, 0.4694], ["O", 0.5644, 0.9524, 0.7465], ["Ti", 0.2147, 0.095, 0.7737], ["O", 0.2028, 0.1658, 0.7181], ["O", 0.9594, 0.8187, 0.863], ["O", 0.7158, 0.8127, 0.8067], ["O", 0.6601, 0.2171, 0.7672], ["O", 0.5578, 0.0995, 0.5891], ["O", 0.3363, 0.9512, 0.5763], ["O", 0.6926, 0.1176, 0.6867], ["O", 0.4171, 0.7246, 0.7051], ["O", 0.7756, 0.423, 0.8817], ["O", 0.1272, 0.6257, 0.9843], ["O", 0.3749, 0.8652, 0.4708], ["Ti", 0.2134, 0.0564, 0.5888], ["Ti", 0.2068, 0.4496, 0.6338], ["Ti", 0.8562, 0.5686, 0.7132], ["O", 0.836, 0.321, 0.8137], ["Ti", 0.6434, 0.0791, 0.5369], ["O", 0.03, 0.3243, 0.8734], ["Ti", 0.0907, 0.9081, 0.8436], ["O", 0.2343, 0.6153, 0.765], ["O", 0.5428, 0.3907, 0.8938], ["O", 0.4481, 0.1722, 0.7057], ["O", 0.0667, 0.0271, 0.8833], ["O", 0.0372, 0.2119, 0.9539], ["O", 0.0867, 0.3423, 0.6377], ["O", 0.6434, 0.546, 0.8309], ["O", 0.9716, 0.5629, 0.8942], ["O", 0.4606, 0.317, 0.5595], ["O", 0.1815, 0.0259, 0.6483], ["O", 0.069, 0.814, 0.6581], ["O", 0.8944, 0.7849, 0.5749], ["O", 0.7463, 0.6969, 0.8946], ["O", 0.9896, 0.9586, 0.4985], ["O", 0.7363, 0.9365, 0.9525], ["O", 0.053, 0.5532, 0.6161], ["O", 0.5086, 0.3759, 0.8008], ["Ti", 0.564, 0.6366, 0.7024], ["Ti", 0.292, 0.5511, 0.7162], ["O", 0.7149, 0.1865, 0.5021], ["O", 0.6563, 0.6726, 0.5607], ["Ti", 0.0605, 0.5999, 0.7851], ["O", 0.4506, 0.5141, 0.7288], ["O", 0.8796, 0.5601, 0.502], ["Ti", 0.0228, 0.9654, 0.6381], ["O", 0.3135, 0.4033, 0.8684], ["O", 0.2744, 0.3178, 0.4983], ["Ti", 0.4613, 0.9758, 0.6112], ["Ti", 0.5798, 0.1179, 0.7285], ["O", 0.2805, 0.9612, 0.7286], ["Ti", 0.6496, 0.8234, 0.9203], ["O", 0.7574, 0.9771, 0.554], ["O", 0.8503, 0.3766, 0.6526], ["Ti", 0.9149, 0.7118, 0.9018], ["O", 0.2201, 0.4326, 0.569], ["Ti", 0.5052, 0.5265, 0.7907], ["O", 0.6911, 0.5194, 0.9577], ["O", 0.4286, 0.2552, 0.9546], ["O", 0.6032, 0.3312, 0.6349], ["O", 0.9015, 0.4142, 0.7347], ["Ti", 0.8132, 0.2892, 0.7594], ["Ti", 0.7071, 0.8403, 0.7475], ["O", 0.5576, 0.8958, 0.8839], ["Ti", 0.1696, 0.3317, 0.8452], ["O", 0.3907, 0.822, 0.7897], ["O", 0.2086, 0.4194, 0.7035], ["Ti", 0.7451, 0.6562, 0.8056], ["O", 0.2265, 0.607, 0.6622], ["O", 0.2186, 0.0332, 0.958], ["Ti", 0.705, 0.4492, 0.6411], ["Ti", 0.3727, 0.4325, 0.5342], ["O", 0.359, 0.0863, 0.7948], ["Ti", 0.5216, 0.6706, 0.5897], ["O", 0.2524, 0.6647, 0.8775], ["O", 0.3957, 0.5949, 0.8253], ["O", 0.8788, 0.6453, 0.6616], ["O", 0.4488, 0.474, 0.4868], ["O", 0.9749, 0.336, 0.5624], ["O", 0.1203, 0.1507, 0.4693], ["Ti", 0.4601, 0.2703, 0.6143], ["Y", 0.6424, 0.3003, 0.8407], ["O", 0.2492, 0.2035, 0.8878], ["Ti", 0.6412, 0.5273, 0.9015], ["O", 0.3567, 0.1361, 0.6256], ["O", 0.8194, 0.9449, 0.7379], ["Ti", 0.0574, 0.6606, 0.6634], ["O", 0.4313, 0.9561, 0.6703], ["O", 0.5446, 0.8322, 0.6062], ["O", 0.5451, 0.0074, 0.5007], ["O", 0.0602, 0.9846, 0.5838], ["O", 0.3712, 0.8777, 0.987], ["O", 0.8684, 0.3757, 0.9832], ["Ti", 0.3561, 0.5544, 0.8923], ["Ti", 0.4113, 0.2758, 0.8979], ["Y", 0.42, 0.9804, 0.8469], ["O", 0.182, 0.1872, 0.5608], ["O", 0.1021, 0.4725, 0.8161], ["O", 0.6194, 0.12, 0.9833], ["O", 0.6993, 0.5109, 0.6996], ["O", 0.979, 0.1105, 0.6674], ["O", 0.0295, 0.6074, 0.7218], ["Ti", 0.9222, 0.444, 0.858], ["O", 0.586, 0.5971, 0.6388], ["Ti", 0.3119, 0.0795, 0.6837], ["O", 0.4976, 0.1698, 0.8674], ["Y", 0.0509, 0.2807, 0.7023], ["O", 0.8159, 0.6893, 0.7492], ["Ti", 0.28, 0.7208, 0.8207], ["Y", 0.7585, 0.781, 0.6226], ["Ti", 0.7456, 0.552, 0.5294], ["O", 0.3568, 0.3803, 0.6352], ["O", 0.7891, 0.4995, 0.5896], ["O", 0.3038, 0.507, 0.9486], ["O", 0.6065, 0.6498, 0.7617], ["Ti", 0.1348, 0.1256, 0.9206], ["O", 0.0792, 0.4409, 0.4956], ["O", 0.8532, 0.9351, 0.6515], ["O", 0.2526, 0.8779, 0.8525], ["Ti", 0.1274, 0.3334, 0.536], ["O", 0.569, 0.7558, 0.9627], ["O", 0.6577, 0.7732, 0.6934], ["O", 0.0988, 0.9929, 0.7947], ["Ti", 0.4131, 0.8697, 0.7325], ["O", 0.9043, 0.174, 0.7386], ["O", 0.1629, 0.2373, 0.7996], ["O", 0.4144, 0.5759, 0.5649], ["O", 0.953, 0.7709, 0.9536], ["Ti", 0.8409, 0.0551, 0.694], ["O", 0.7904, 0.802, 0.4904]]}, "definitions": "The barrier for holes is the channel's valence edge less the insulator's, and that for electrons is the insulator's conduction edge less the channel's. By our own rule, the glass's valence edge passes over one filled level for every 20 anions, which in oxides usually puts it 0.2 to 0.7 eV under the highest, and with nitrogen can put it further. Its conduction edge passes over up to as many empty levels that are spread over fewer than ten atoms.", "run_times": ["r²SCAN and HSE06 on the channel's crystal in our DFT code (8 atoms): 227 s on 16 vCPUs (AMD EPYC).", "melt, quench and vibrations of the glass with PET-MAD, 6 runs (106 atoms): 1,101 to 1,842 s each on 4 vCPUs (AMD EPYC, Intel Xeon).", "r²SCAN relaxation of the glass in our DFT code, 6 runs (106 atoms): 194 to 820 s each on 16 vCPUs (Intel Xeon).", "levels of the glass in our DFT code, once with HSE06 and twice with dielectric-dependent PBE0, 6 runs (106 atoms): 251 to 844 s each on 16 vCPUs (AMD EPYC, Intel Xeon).", "melt and quench of the insulator on the channel with PET-MAD, 10 runs (225 atoms): 812 to 1,504 s each on 16 vCPUs (AMD EPYC, Intel Xeon).", "r²SCAN relaxation of the stack in our DFT code, 10 runs (225 atoms): 201 to 910 s each on 16 vCPUs (AMD EPYC, Intel Xeon)."]}